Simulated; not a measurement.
{"formula": "Tl2Ni2NpS4", "space_group": "C2/m", "property": "effective masses", "method": {"name": "r²SCAN without spin–orbit coupling or phonons, as the bare bands' conductivity masses, averaged over each edge's carriers at 300 K", "program": "The DFT code and BoltzTraP2 26.3.1", "known_error": "We have no test on magnets or on f bands, whose masses depend strongly on the functional."}, "notes": ["A carrier's mass is the harmonic mean over directions.", "The distance to the next band is the least at one k-point, among the states within 0.1 eV of the edge.", "The masses are averaged over magnetic domains.", "The moments are held in their order, which a real crystal may have lost at 300 K. Another order, even of nearly the same energy, can halve or double a heavy mass.", "In reality an actinide's 5f bands are much changed by spin–orbit coupling and by correlation, which are left out, so the figures for any edge that is made of them are only a rough guide.", "The remaining notes are on the crystal's structure and ground state.", "A partly filled 5f shell has several states in r²SCAN, and a calculation can end in one that is up to 0.1 eV per atom above the lowest, with another gap and another ranking of the magnetic orders.", "The ground state's moments on neptunium are the spins alone, without the orbital moments that spin–orbit coupling brings. The real moments on neptunium, and their order, may be quite different, or they may vanish.", "r²SCAN puts the filled 5f levels of neptunium too high and the empty ones too low, so the real gap may be much wider than r²SCAN's.", "r²SCAN can choose the wrong magnetic order, or give one to a crystal that really has none."], "caution": "Some of these results are doubtful; see the notes after them.", "structure": {"cell": {"a": 14.17, "b": 3.853, "c": 7.755, "beta": 108.76}, "sites": [["Tl", "4i", 0.1381, 0, 0.5714], ["Ni", "4i", 0.31, 0, 0.0054], ["Np", "2a", 0, 0, 0], ["S", "4i", 0.1985, 0, 0.1648], ["S", "4i", 0.4677, 0, 0.2221]], "relaxed_in": "r²SCAN", "starting_structure": "a calculated one from the Alexandria database"}, "values": {"electron_mass_mₑ": 2.9, "electron_masses_by_direction_mₑ": {"along b": 2.0, "at 4° from the normal to the bc plane": 2.5, "at 4° from c": 7.4}, "electron_density_of_states_mass_mₑ": 4.7, "effective_density_of_conduction_states_at_300_K_per_cm3": 2.5e+20, "distance_to_the_next_conduction_band_of_its_spin_eV": 0.07, "hole_mass_mₑ": 2.5, "hole_masses_by_direction_mₑ": {"at 19° from c": 1.7, "along b": 2.5, "at 19° from the normal to the bc plane": 5.4}, "hole_density_of_states_mass_mₑ": 3.7, "effective_density_of_valence_states_at_300_K_per_cm3": 1.8e+20, "distance_to_the_next_valence_band_of_its_spin_eV": 0.06}, "ground_state": {"method": "r²SCAN", "program": "dft", "energy_above_hull_meV_per_atom": 34, "magnetic_order": "antiferromagnetic"}, "notes_on_the_results": {"notes": ["The gap of these bands, 0.40 eV, is well under HSE06's, 1.59, so their edges may be other states than the real ones, or have other shapes.", "The real crystal may be a metal, without these band edges.", "The magnetic cell is twice as large as the crystal's primitive cell. That folds the bands, so the next band can be the same one, brought from another wavevector.", "The remaining notes are on the crystal's structure and ground state.", "In its magnetic order, a distortion strains the crystal by up to 0.7% and shifts atoms by up to 0.09 Å, which is averaged out in the structure that is given."]}, "run_times": {"this_property": ["r²SCAN single point with band energies, 6 runs (18 atoms, 120 k-points, spin-polarised): from 2.7 min (bands at 76 k-points) to 4.9 min (bands at 320 k-points) on 16 vCPUs (Intel Xeon), summing to 23 min.", "BoltzTraP2, band interpolation and Boltzmann transport (18 atoms, 14 bands, 595 irreducible k-points): 11 s on 4 vCPUs (AMD EPYC).", "Together these used 6.2 vCPU-hours."]}}